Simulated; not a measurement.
{"formula": "NiAsF", "space_group": "P2/m", "property": "magnetic ground state among collinear orders", "method": {"name": "r²SCAN", "program": "dft", "known_error": "On oxides and halides that come out as metals without a U in our tests, it told rightly whether a magnet has a net moment or is an antiferromagnet in 25 of 44, and gave moments to 32 of 38 that have no magnetic order. Its competing phases and elements may have used any of our builds. Put on one zero, their energies agreed within 0.13 meV per atom in nine of ten, but about one magnetic run in fifty ended in another state."}, "notes": ["The moments are spins alone, and a site's is that within a sphere whose radius is about 0.4 of its atom's shortest bond.", "A label such as Ni1 counts that element's sites, in the structure's order.", "Plain r²SCAN's moments in the antiferromagnetic metals that we tested were about right where the measured ones are large, but 1 to 2 μB too high where those are about 2 μB or less. Plain r²SCAN also gives moments, small or large, to many metals that have no magnetic order.", "Without a U, r²SCAN can turn an insulating oxide or halide with moments into a metal."], "caution": "Some of these results are doubtful; see the notes after them.", "values": {"magnetic_order": "antiferromagnetic", "kind_of_order_is_decided_in_this_method": true, "net_moment_μB_per_formula_unit": 0.0, "site_moments_μB": {"Ni1": [1.51, -1.51], "Ni2": [0.96, -0.96], "As": [0.03, -0.03], "F": [0.04, -0.04]}, "list_of_orders": [{"order": "the ground state's order (spins opposed in none of the Ni1–Ni1 pairs at 2.92 Å, all of the Ni1–Ni2 pairs at 3.73 Å, none at 4.59 Å and all of the Ni1–Ni1 pairs at 5.11 Å)", "energy_meV_per_magnetic_atom": -45}, {"order": "spins opposed in none of the Ni1–Ni1 pairs at 2.92 Å, all of the Ni1–Ni2 pairs at 3.73 Å, all at 4.59 Å and none of the Ni1–Ni1 pairs at 5.11 Å", "energy_meV_per_magnetic_atom": -39}, {"order": "spins opposed in all of the Ni1–Ni1 pairs at 2.92 Å, half of the Ni1–Ni2 pairs at 3.73 Å, half at 4.59 Å and all of the Ni1–Ni1 pairs at 5.11 Å", "energy_meV_per_magnetic_atom": -38}, {"order": "parallel spins", "energy_meV_per_magnetic_atom": 0}]}, "structure": {"cell": {"a": 5.098, "b": 2.916, "c": 5.921, "beta": 103.4}, "sites": [["Ni", "1a", 0, 0, 0], ["Ni", "1h", 0.5, 0.5, 0.5], ["As", "2m", 0.2024, 0, 0.6526], ["F", "2n", 0.2468, 0.5, 0.1597]], "relaxed_in": "r²SCAN", "starting_structure": "a calculated one from the Open Quantum Materials Database"}, "ground_state": {"method": "r²SCAN", "program": "dft", "energy_above_hull_meV_per_atom": 214}, "notes_on_the_results": {"notes": ["By their coarse meshes of k-points, the list's energies can be several meV off.", "Spins are parallel out to 2.92 Å, and opposed in all of the Ni1–Ni2 pairs at 3.73 Å and in none at 4.57 Å. The spins form alternating (101) layers, 3.4 Å apart.", "This is the lowest state found from 13 collinear starts. The list's distances and energies, per Ni, are from rougher runs with fewer k-points, on the structure relaxed from parallel spins. With the two compared states relaxed and with the full k-points, this state lies 47 meV per Ni below parallel spins. The list leaves out further states, from −38 up."]}}